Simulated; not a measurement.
{"formula": "Na4RhPu3S8", "space_group": "R-3m", "property": "magnetic ground state among collinear orders", "method": {"name": "r²SCAN", "program": "dft", "known_error": "On compounds of Ce, Yb and the actinides in our tests, it told rightly whether a magnet has a net moment or is an antiferromagnet in 29 of 41, and gave moments to 30 of 43 that have no magnetic order."}, "notes": ["The moments are spins alone, and a site's is that within a sphere whose radius is about 0.4 of its atom's shortest bond.", "A label such as S1 counts that element's sites, in the structure's order.", "The values with spin–orbit coupling rest on a further run, with no atom moved and the spins started along c. All the others leave it out. A small change in an actinide's spin doesn't show that the coupling matters little.", "A partly filled 5f shell has several states in r²SCAN, and a calculation can end in one that is up to 0.1 eV per atom above the lowest, with another gap and another ranking of the magnetic orders.", "The moments on plutonium are the spins alone, without the orbital moment, which opposes the spin and is usually as large or larger. The real moments on plutonium, and their order, may be quite different, or they may vanish. With five 5f electrons plutonium's real moment is about 1 μB at most, and with six it is zero, so a larger spin here doesn't mean a larger real moment.", "r²SCAN puts the filled 5f levels of plutonium too high and the empty ones too low, so the real gap may be much wider than r²SCAN's.", "The ground state's two gaps alone don't show whether spin–orbit coupling has inverted the bands.", "With spin–orbit coupling a gap in r²SCAN is usually too narrow, unless the bands are inverted, so it needn't be nearer the real one than the gap without."], "caution": "Some of these results are doubtful; see the notes after them.", "values": {"magnetic_order": "ferromagnetic", "kind_of_order_is_decided_in_this_method": false, "net_moment_μB_per_formula_unit": 15.0, "magnetisation_T": 0.49, "site_moments_μB": {"Rh": 0.23, "Pu": 4.66, "S1": -0.08, "S2": -0.05}, "with_spin_orbit": {"sizes_of_spin_moments_μB": {"Rh": 0.27, "Pu": 4.47}, "net_spin_moment_μB_per_formula_unit": 14.54}, "without_it_on_the_same_k_points": {"sizes_of_spin_moments_μB": {"Rh": 0.23, "Pu": 4.66}, "net_spin_moment_μB_per_formula_unit": 15.0}, "list_of_orders": [{"order": "parallel spins", "energy_meV_per_magnetic_atom": 0}, {"order": "spins opposed in none of the Pu–Pu pairs at 3.93 Å and all at 7.00 Å", "energy_meV_per_magnetic_atom": 0.2}, {"order": "spins opposed in 1/3 of the Pu–Pu pairs at 3.93 Å and 1/6 at 7.00 Å", "energy_meV_per_magnetic_atom": 17.6}, {"order": "spins opposed in 1/3 of the Pu–Pu pairs at 3.93 Å and 1/3 at 7.00 Å", "energy_meV_per_magnetic_atom": 17.7}]}, "structure": {"cell": {"a": 7.859, "c": 19.865}, "sites": [["Na", "3a", 0, 0, 0], ["Na", "9e", 0.5, 0, 0], ["Rh", "3b", 0, 0, 0.5], ["Pu", "9d", 0.5, 0, 0.5], ["S", "6c", 0, 0, 0.2456], ["S", "18h", 0.1521, 0.8479, 0.5727]], "relaxed_in": "r²SCAN", "starting_structure": "a calculated one from the Alexandria database"}, "ground_state": {"method": "r²SCAN", "program": "dft", "energy_above_hull_meV_per_atom": 72}, "notes_on_the_results": {"notes": ["By their coarse meshes of k-points, the list's energies can be several meV off.", "The magnetic order is undecided, since the lowest states are too close to rank with confidence. One of them has opposed spins and no net moment, and the values are for another.", "This is the lowest state found from eight collinear starts. The list's distances and energies, per Pu, are from rougher runs with fewer k-points, on the structure relaxed from parallel spins. With the full k-points, and relaxed only where that promised a gain, the best other state lies 0.2 meV per Pu higher. The gap depends on the order: in r²SCAN and on the same k-points, another state, with opposed spins and no net moment, has a gap that is 0.06 eV wider. The list leaves out further states, from +35 up."]}}